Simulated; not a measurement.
{"material": "amorphous In₇₄Zn₂₆ oxide", "nominal_atomic_percent": {"In": 31.22, "O": 57.81, "Zn": 10.97}, "how_its_cells_were_made": "The learned potential PET-MAD-S 1.6 cooled 6 melts of about 100 atoms (starting temperature 3100 to 3700 K) at 69 to 250 K/ps, with its pressure corrected to DFT's, to 45% of their starting temperature, and then to 300 K in a few ps. VASP, in r²SCAN+rVV10 without spin, then relaxed each glass's atoms and volume at 0 K. Springs kept the hot anions from pairing. So fast a quench leaves more disorder than a real glass has, and the composition may really crystallise or unmix.", "cell": "Number 5 of 6. One cell's values scatter about the glass's.", "atoms_in_the_cell": {"In": 32, "O": 59, "Zn": 11}, "structure": {"method": "A learned potential's quench, last relaxed in r²SCAN+rVV10 by our DFT code.", "cubic_cell_side_angstrom": 11.124, "positions_angstrom": {"In": [[3.18, 7.96, 6.52], [6.13, 1.9, 8.04], [7.56, 3.58, 0.74], [7.63, 0.85, 2.81], [10.28, 10.07, 2.34], [1.27, 3.6, 10.11], [7.18, 5.5, 9.41], [2.82, 7.66, 2.99], [3.95, 4.96, 4.34], [3.72, 3.81, 7.08], [8.06, 8.48, 0.76], [5.26, 5.84, 1.57], [9.89, 5.53, 7.02], [8.48, 8.31, 8.71], [3.62, 1.03, 9.76], [0.58, 4.76, 4.66], [2.62, 0.12, 6.96], [10.86, 2.19, 1.53], [9.63, 2.68, 8.83], [2.08, 1.88, 4.3], [9.96, 7.55, 4.18], [7.18, 0.42, 10.72], [4.28, 10.68, 3.77], [4.41, 2.09, 1.57], [6.3, 5.73, 6.53], [0.04, 10.72, 10.31], [6.64, 7.85, 3.62], [9.97, 1.82, 5.06], [5.68, 9.21, 8.66], [5.1, 9.46, 0.72], [8.42, 4.64, 3.93], [0.12, 8.35, 7.51]], "O": [[3.71, 1.82, 7.8], [2.46, 3.69, 5.34], [8.42, 6.9, 10.56], [4.01, 0.17, 0.46], [7.48, 9.72, 7.41], [4.15, 6.09, 6.34], [3.65, 0.78, 5.3], [8.75, 4.19, 10.25], [0.83, 0.6, 5.36], [2.07, 7.68, 8.37], [6.13, 2.16, 0.32], [9.71, 7.77, 6.16], [5.79, 5.02, 10.89], [4.35, 8.63, 10.12], [8.63, 8.44, 2.84], [6.06, 9.69, 4.3], [8.78, 1.92, 1.3], [3.09, 6.54, 1.14], [3.6, 9.41, 2.17], [3.01, 8.9, 4.63], [4.07, 4.08, 2.34], [9.59, 9.88, 0.41], [11.05, 1.8, 10.24], [10.08, 6.95, 8.6], [7.22, 9.4, 10.13], [7.44, 6.33, 4.86], [3.25, 2.8, 10.85], [2.77, 4.5, 8.8], [6.9, 10.51, 1.4], [0.51, 0.26, 1.37], [2.07, 5.76, 3.55], [11.02, 4.17, 8.48], [0.8, 6.07, 6.41], [1.43, 9.19, 11.11], [7.97, 4.88, 7.54], [0.23, 2.75, 3.6], [9.75, 1.49, 7.07], [10.19, 5.69, 3.39], [2.91, 1.03, 2.65], [5.55, 3.89, 8.37], [7.15, 4.89, 2.26], [6.56, 7.18, 8.19], [6.19, 7.79, 1.5], [10.11, 9.83, 8.64], [0.44, 8.76, 3.39], [5.54, 0.27, 9.25], [4.4, 9.63, 7.07], [5.63, 1.3, 3.23], [6.62, 1.07, 6.26], [4.79, 6.7, 3.49], [7.99, 1.4, 9.09], [2.03, 10.97, 9.04], [0.84, 5.83, 10.37], [5.37, 3.93, 5.53], [9.89, 4.06, 5.53], [0.87, 3.79, 1.02], [8.04, 2.58, 4.13], [1.52, 9.48, 6.59], [9.38, 0.18, 3.73]], "Zn": [[8.76, 0.0, 7.62], [2.31, 10.68, 1.32], [6.18, 10.34, 6.08], [1.18, 9.91, 4.75], [6.15, 2.3, 4.86], [1.42, 5.82, 8.32], [1.73, 7.3, 11.1], [4.36, 4.14, 9.97], [2.23, 4.83, 1.76], [10.06, 5.82, 10.29], [2.63, 9.16, 9.52]]}}, "density": {"method": "The volume that VASP's r²SCAN+rVV10 gave after the learned potential's quench.", "known_error": "It was 4% from the measured density (root mean square) in 45 oxide glasses and dense films.", "g_per_cm3": 6.44}, "thermal_conductivity": {"method": "Calculated by the harmonic theory of Allen and Feldman, in r²SCAN+rVV10 without spin, by our plane-wave PAW DFT code. That relaxed the cell's atoms again at its volume, to 0.003 eV/Å, and found its force constants by perturbation theory, at 500 eV and Γ. They were interpolated to 4×4×4 wavevectors, with the long-ranged forces of the Born charges. A mode's diffusivity sums its couplings to the others by the heat flux, and we gave that sum's delta function a Gaussian's standard deviation of 0.95 meV, which is four spacings of the lower half of the modes. The modes have Bose–Einstein statistics, and the structure is frozen at every temperature. Anharmonicity, the long free paths of sound waves, any electrons' heat and a film's interfaces are left out.", "known_error": "It usually reads low, and it failed its check on films. For about 55 bulk oxide glasses at room temperature, it gave a median 0.8 of the measured value, and 0.65 to 1.1 for eight in ten. About a quarter of those were measured as diffusivities, which we multiplied by our own heat capacities. For 19 oxide and nitride films the median was 0.8 too, but that range was 0.5 to 1.6, and it predicted the changes between one laboratory's films no better than assuming none. In–Zn and In–Ga–Zn oxides read 0.45 to 0.75, and no oxide of Hf or Zr could be checked. Other temperatures are nearly unchecked, and the cold values can be much lower still, as Si₃N₄'s was at 100 K.", "at_300_k_w_per_m_k": 0.727, "along_x_y_and_z_at_300_k_w_per_m_k": [0.723, 0.722, 0.737], "by_temperature_w_per_m_k": {"100 K": 0.417, "150 K": 0.543, "200 K": 0.629, "250 K": 0.688, "300 K": 0.727, "400 K": 0.775, "500 K": 0.8, "600 K": 0.815}}, "dielectric_response": {"method": "Perturbation theory in r²SCAN+rVV10 by our DFT code, on a shifted 2×2×2 mesh, with the ions' part from the harmonic modes at Γ. One soft mode can dominate that part in a cell.", "known_error": "These weren't themselves checked against measurements. In 356 oxide cells both constants were a median 2% above those of a method in VASP, whose static constant erred by about 25% against measured oxides. That one was 1.6 to 1.8 times too high for five of nine films with much La or Zr, and only 0.4 to 0.6 of the four highest measured constants, those of Nb₂O₅, SrTa₂O₆, LaLuO₃ and a bismuth borate.", "electronic_dielectric_constant": 4.46, "static_dielectric_constant": 14.0, "mean_born_charges_e": {"In": 3.2, "O": -2.13, "Zn": 2.09}}, "notes_on_the_results": {"remarks": ["2 of the 6 melts showed Bragg peaks at first, and ended amorphous only when cooled again, faster."]}, "run_times": ["r²SCAN+rVV10 relaxation, perturbation theory with a field and Allen–Feldman sums in our DFT code (102 atoms): 875 s on 16 vCPUs (AMD EPYC)."]}